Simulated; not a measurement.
{"material": "amorphous SiO₂/largely crystalline HfO₂ with an oxide layer of 75% Be and 25% Mg", "family": "dipole layers between amorphous silica and largely crystalline hafnia", "design": {"dopant": "Be", "codopant": "Mg", "share": 25}, "added_cations_1e14_per_cm2": {"Be": 5.44, "Mg": 1.81}, "method": "Learned potentials made this structure. NEP89 quenched the two films, and PET-MAD relaxed them, and then, with every mass set to 25 u, melted the middle of the stack at 5000 K, held it at 3200 K for 4.5 ps, cooled it to 1400 K in 9 ps and then to 100 K, and relaxed it. r²SCAN at 500 eV (PAW, Γ point, dipole correction) then relaxed it for up to 12 steps, towards 0.12 eV/Å. Atoms tagged 0 stayed where the potentials put them, and those tagged 2 moved as one body. The undoped stacks' and crystalline oxides' values were calculated beforehand in the DFT code, with the same PAW files. A threshold shift is the vacuum step of a blank, which is the same stack with a layer of HfO₂, less this stack's.", "check_against_measurements": "This method missed its check: for six elements, differences between mean shifts were 0.32 V off, where 0.25 was allowed and predicting no change gives 0.44. That supports a large change's direction, and not its size. The other quantities are unchecked. No measured shift was compared for Be.", "limits": "There is no silicon channel, gate metal or fixed charge, and the layer was put at the interface by hand. The potentials have no explicit long-range electrostatics. PET-MAD's energies favour large dipoles more than r²SCAN's do, so it probably exaggerates differences between layers. The slab's free faces can set its gap. The melt's height is fixed by an assumed volume for each oxide, which the added thickness mostly repeats.", "note": "This is one small glass. Its step scatters from glass to glass by 0.6 to 1.2 V, depending on the layer, so only the mean of many is a prediction. A state's shares are as the DFT code divides it among the atoms, and another division would give other shares.", "zero_of_the_shifts": "The blank only adds HfO₂ to HfO₂, which should shift nothing, yet its vacuum step lies 0.26 ± 0.05 V from that of the stack with no layer, for an unknown cause. So the zero of these shifts is unsure by about that much, and those from the blank were mostly more negative than the measured ones.", "threshold_shift_of_all_cells_V": {"mean": 0.016, "standard_error": 0.08, "cells": 127, "mean_from_the_stack_with_no_layer": 0.277}, "r2SCAN": {"vacuum_step_hafnia_less_silica_eV": -2.579, "slab_gap_eV": 3.722, "highest_filled_state_shares": {"Si": 0.03, "O": 0.94, "Hf": 0.01, "Be": 0.02, "Mg": 0.0}, "lowest_empty_state_shares": {"Si": 0.0, "O": 0.4, "Hf": 0.6, "Be": 0.0, "Mg": 0.0}, "threshold_shift_V": 0.274, "largest_force_left_eV_per_angstrom": 0.064, "dopants": {"Be": {"effective_coordination_number": 2.99, "oxygen_bond_angstrom": 1.56, "share_of_its_oxygens_on_Si": 0.44, "share_of_its_oxygens_on_Hf": 0.78}, "Mg": {"effective_coordination_number": 4.2, "oxygen_bond_angstrom": 2.041, "share_of_its_oxygens_on_Si": 0.43, "share_of_its_oxygens_on_Hf": 0.57}}, "Si_O_Si_bridges": 42, "oxygens_on_one_Si": 12, "O_O_bonds": 0}, "structure_from_the_learned_potentials": {"cell_angstrom": [10.5, 10.5, 28.0], "elements": "Si O Si Si Si O O Si O O Si O O O O O Si O Si O O O O Si O Si Si O O O O Si O O O Si Si Si O O O Si Si Si Si O Si O O O O O O Si O O Si O O O O O O O O O Si O O Si O O Hf Hf O O O O Hf O Hf O O O O O O O Hf O O O O Hf Hf O O O Hf Hf O O Hf Hf O O O Hf O O O O O O O Hf Hf O Hf O O O O O O O O Hf O Hf O Hf Hf O O Hf O Hf O Hf O Hf Hf O Be Be O O O Be O O Be Mg O Mg Be O O Be", "tags": "0001010000011000011101010110001101000011101101101010110000110100111010112122212111221112112122221221222122112211222122111122111212112112212211111111111111111111", "positions_angstrom": [[4.517, 4.554, 6.371], [3.075, 4.313, 7.065], [4.161, 9.939, 6.388], [6.847, 8.277, 12.737], [8.043, 7.101, 6.454], [4.069, 0.521, 10.45], [4.951, 3.144, 5.715], [3.866, 0.668, 8.869], [1.1, 3.578, 8.731], [8.564, 9.489, 8.82], [5.426, 1.963, 6.732], [9.893, 10.201, 10.887], [9.52, 6.868, 12.844], [9.339, 2.092, 8.46], [1.422, 2.11, 6.624], [8.844, 5.83, 5.858], [1.598, 0.598, 7.205], [5.674, 9.372, 13.016], [3.126, 0.912, 11.726], [7.667, 8.881, 11.45], [9.036, 8.365, 6.516], [4.774, 4.645, 12.206], [6.899, 2.22, 7.297], [9.945, 3.349, 12.141], [2.257, 0.732, 8.683], [5.081, 6.034, 11.4], [8.873, 9.098, 10.363], [7.51, 6.721, 7.952], [4.508, 1.939, 8.086], [8.569, 0.456, 6.563], [1.258, 8.061, 12.317], [10.404, 7.095, 11.59], [5.689, 4.797, 7.478], [2.002, 5.924, 13.537], [2.621, 10.382, 6.169], [6.006, 6.187, 8.25], [9.541, 4.578, 6.573], [8.461, 1.982, 7.078], [3.631, 6.817, 11.461], [5.63, 5.992, 9.853], [1.057, 6.043, 11.071], [9.264, 9.726, 7.353], [4.182, 3.46, 13.179], [2.168, 6.664, 12.082], [1.624, 3.633, 7.178], [0.146, 4.232, 15.121], [0.118, 0.523, 12.07], [5.227, 0.574, 5.917], [6.146, 6.855, 12.296], [0.638, 4.596, 6.314], [1.553, 0.979, 11.435], [5.017, 7.252, 7.53], [9.696, 7.696, 10.293], [4.314, 9.544, 13.857], [9.304, 4.631, 8.207], [4.519, 5.859, 5.38], [5.155, 7.275, 5.903], [0.322, 10.137, 7.397], [7.452, 7.938, 14.218], [3.293, 10.335, 12.914], [6.736, 7.377, 5.519], [0.328, 5.579, 18.251], [4.384, 8.617, 5.482], [4.37, 9.854, 8.028], [8.884, 4.135, 13.077], [9.629, 3.719, 10.599], [8.972, 4.019, 14.692], [8.979, 3.137, 6.056], [3.652, 8.137, 14.296], [10.008, 3.449, 9.092], [3.724, 2.33, 12.163], [0.936, 3.678, 12.553], [3.877, 3.018, 21.099], [2.236, 6.589, 18.475], [9.12, 1.607, 20.614], [3.879, 1.646, 22.574], [2.13, 4.136, 20.797], [5.217, 1.954, 16.705], [0.378, 3.021, 21.095], [7.064, 0.299, 15.553], [5.654, 1.256, 18.555], [2.474, 7.768, 16.817], [5.626, 1.607, 20.613], [3.875, 6.906, 22.545], [8.236, 5.36, 15.291], [0.451, 8.071, 18.742], [7.616, 0.286, 18.502], [2.132, 9.392, 20.785], [5.755, 6.509, 18.432], [3.982, 2.809, 18.993], [7.378, 4.466, 22.618], [7.636, 5.435, 18.385], [3.874, 4.464, 22.62], [0.381, 8.276, 21.066], [5.626, 5.614, 22.183], [9.126, 4.133, 20.803], [7.256, 2.774, 18.961], [3.883, 9.702, 22.604], [9.13, 0.351, 22.191], [0.344, 9.278, 16.922], [5.625, 4.134, 20.808], [0.38, 4.466, 22.612], [7.38, 8.272, 21.07], [2.958, 6.534, 15.196], [0.377, 6.906, 22.537], [5.623, 6.861, 20.591], [3.862, 5.555, 19.072], [9.134, 6.8, 18.502], [5.635, 9.39, 20.788], [2.13, 6.866, 20.587], [0.238, 10.218, 13.438], [8.53, 2.532, 15.097], [7.375, 1.648, 22.575], [0.382, 9.703, 22.604], [0.38, 1.647, 22.565], [9.22, 1.494, 18.474], [3.882, 8.273, 21.067], [7.375, 6.906, 22.546], [4.162, 3.614, 16.002], [0.321, 0.284, 18.602], [9.649, 1.776, 12.328], [0.475, 8.253, 15.109], [9.122, 6.862, 20.588], [7.384, 9.703, 22.609], [7.4, 7.974, 18.932], [5.636, 9.934, 17.61], [3.755, 0.28, 18.752], [2.129, 5.614, 22.176], [9.027, 7.96, 16.84], [7.375, 3.02, 21.101], [0.583, 2.808, 18.935], [7.421, 9.349, 16.998], [9.127, 5.614, 22.178], [5.333, 4.597, 17.454], [3.924, 8.022, 18.853], [5.633, 0.352, 22.192], [2.133, 1.609, 20.612], [0.677, 3.94, 17.104], [9.13, 9.391, 20.786], [2.133, 0.352, 22.19], [9.18, 3.313, 17.459], [2.089, 1.364, 18.446], [3.785, 9.367, 17.242], [2.919, 3.768, 14.25], [8.397, 1.098, 15.477], [5.624, 0.892, 15.595], [4.493, 10.32, 15.286], [9.328, 0.192, 16.539], [6.013, 7.54, 16.742], [4.41, 4.218, 18.628], [2.06, 10.361, 16.875], [4.648, 5.569, 15.156], [7.882, 3.92, 18.102], [9.23, 7.142, 14.719], [2.27, 2.663, 16.861], [6.477, 6.358, 15.112], [0.74, 8.849, 13.694], [2.404, 5.212, 16.75], [5.193, 2.951, 14.35], [1.437, 4.265, 13.82]]}, "structure_after_r2SCAN": {"cell_angstrom": [10.5, 10.5, 28.0], "elements": "Si O Si Si Si O O Si O O Si O O O O O Si O Si O O O O Si O Si Si O O O O Si O O O Si Si Si O O O Si Si Si Si O Si O O O O O O Si O O Si O O O O O O O O O Si O O Si O O Hf Hf O O O O Hf O Hf O O O O O O O Hf O O O O Hf Hf O O O Hf Hf O O Hf Hf O O O Hf O O O O O O O Hf Hf O Hf O O O O O O O O Hf O Hf O Hf Hf O O Hf O Hf O Hf O Hf Hf O Be Be O O O Be O O Be Mg O Mg Be O O Be", "tags": "0001010000011000011101010110001101000011101101101010110000110100111010112122212111221112112122221221222122112211222122111122111212112112212211111111111111111111", "positions_angstrom": [[4.517, 4.554, 6.371], [3.075, 4.313, 7.065], [4.161, 9.939, 6.388], [7.295, 8.373, 12.697], [8.043, 7.101, 6.454], [4.194, 0.516, 10.426], [4.951, 3.144, 5.715], [3.866, 0.668, 8.869], [1.1, 3.578, 8.731], [8.564, 9.489, 8.82], [5.426, 1.963, 6.732], [10.108, 10.502, 10.727], [10.04, 7.044, 12.748], [9.339, 2.092, 8.46], [1.422, 2.11, 6.624], [8.844, 5.83, 5.858], [1.598, 0.598, 7.205], [6.162, 9.531, 12.894], [3.421, 1.011, 11.76], [8.116, 8.944, 11.436], [9.036, 8.365, 6.516], [5.108, 4.781, 12.121], [6.899, 2.22, 7.297], [10.314, 3.485, 12.141], [2.257, 0.732, 8.683], [5.456, 6.181, 11.399], [9.197, 9.26, 10.288], [7.51, 6.721, 7.952], [4.508, 1.939, 8.086], [8.569, 0.456, 6.563], [1.741, 8.262, 12.18], [10.877, 7.31, 11.466], [5.689, 4.797, 7.478], [2.498, 6.106, 13.434], [2.621, 10.382, 6.169], [6.006, 6.187, 8.25], [9.541, 4.578, 6.573], [8.461, 1.982, 7.078], [4.088, 7.074, 11.458], [5.833, 6.02, 9.847], [1.512, 6.232, 10.959], [9.264, 9.726, 7.353], [4.586, 3.573, 13.067], [2.612, 6.845, 11.984], [1.624, 3.633, 7.178], [0.77, 4.465, 15.056], [0.348, 0.622, 12.03], [5.227, 0.574, 5.917], [6.581, 6.956, 12.256], [0.638, 4.596, 6.314], [1.841, 1.046, 11.554], [5.017, 7.252, 7.53], [10.187, 7.965, 10.188], [4.872, 9.751, 13.811], [9.304, 4.631, 8.207], [4.519, 5.859, 5.38], [5.155, 7.275, 5.903], [0.322, 10.137, 7.397], [7.955, 8.051, 14.146], [3.715, 10.506, 12.995], [6.736, 7.377, 5.519], [1.111, 5.815, 18.167], [4.384, 8.617, 5.482], [4.37, 9.854, 8.028], [9.347, 4.327, 13.129], [9.784, 3.732, 10.633], [9.58, 4.224, 14.728], [8.979, 3.137, 6.056], [4.289, 8.338, 14.31], [10.008, 3.449, 9.092], [4.069, 2.441, 12.077], [1.326, 3.849, 12.467], [4.709, 3.279, 20.954], [3.03, 6.793, 18.368], [9.953, 1.868, 20.469], [4.712, 1.906, 22.429], [2.962, 4.397, 20.652], [6.02, 2.188, 16.545], [1.211, 3.282, 20.95], [7.819, 0.447, 15.395], [6.441, 1.506, 18.402], [3.194, 7.976, 16.741], [6.458, 1.868, 20.468], [4.707, 7.166, 22.4], [8.859, 5.564, 15.331], [1.212, 8.319, 18.619], [8.405, 0.537, 18.358], [2.964, 9.653, 20.64], [6.538, 6.731, 18.321], [4.825, 3.057, 18.842], [8.21, 4.727, 22.473], [8.411, 5.68, 18.311], [4.706, 4.724, 22.475], [1.213, 8.537, 20.921], [6.458, 5.875, 22.038], [9.958, 4.394, 20.658], [8.056, 3.021, 18.822], [4.716, 9.963, 22.459], [9.963, 0.612, 22.046], [1.134, 9.467, 16.787], [6.458, 4.394, 20.662], [1.212, 4.727, 22.467], [8.213, 8.533, 20.925], [3.513, 6.728, 15.068], [1.209, 7.166, 22.392], [6.455, 7.122, 20.446], [4.679, 5.77, 18.939], [9.924, 7.03, 18.366], [6.467, 9.651, 20.643], [2.962, 7.126, 20.442], [0.366, 10.163, 13.307], [9.184, 2.732, 15.16], [8.207, 1.909, 22.43], [1.214, 9.964, 22.459], [1.212, 1.908, 22.42], [9.997, 1.738, 18.322], [4.714, 8.534, 20.922], [8.207, 7.167, 22.401], [4.846, 3.82, 15.86], [1.096, 0.529, 18.46], [10.015, 1.924, 12.453], [1.247, 8.389, 14.985], [9.954, 7.123, 20.443], [8.216, 9.964, 22.464], [8.217, 8.239, 18.791], [6.416, 10.182, 17.47], [4.548, 0.509, 18.604], [2.961, 5.875, 22.031], [9.784, 8.151, 16.677], [8.207, 3.28, 20.956], [1.4, 3.044, 18.805], [8.191, 9.56, 16.884], [9.96, 5.874, 22.033], [6.126, 4.84, 17.262], [4.723, 8.248, 18.734], [6.465, 0.612, 22.047], [2.966, 1.87, 20.467], [1.45, 4.172, 17.008], [9.962, 9.652, 20.641], [2.965, 0.612, 22.044], [9.98, 3.609, 17.39], [2.872, 1.568, 18.305], [4.573, 9.565, 17.111], [3.4, 3.939, 14.18], [9.148, 1.249, 15.342], [6.39, 1.06, 15.492], [5.213, 10.54, 15.197], [10.111, 0.381, 16.397], [6.715, 7.771, 16.653], [5.238, 4.456, 18.451], [2.835, 10.557, 16.75], [5.218, 5.764, 15.005], [8.651, 4.182, 17.973], [9.798, 7.336, 14.623], [3.036, 2.867, 16.736], [7.063, 6.498, 15.087], [1.23, 8.977, 13.553], [3.143, 5.414, 16.673], [5.689, 3.098, 14.163], [1.914, 4.438, 13.717]]}, "run_times": ["melt and quench of 2 cells with the learned potential PET-MAD, 64 runs (160 atoms): 1,995 to 9,053 s each on 4 vCPUs (AMD EPYC, Intel Xeon).", "r²SCAN relaxation, 128 runs (160 atoms): 138 to 1,126 s each on 16 vCPUs (AMD EPYC, Intel Xeon).", "HSE06 single point, 4 runs (160 atoms): 583 to 738 s each on 16 vCPUs (Intel Xeon)."]}